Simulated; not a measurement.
{"formula": "RuIn3", "space_group": "P4_2/mnm", "property": "an insulator's gap by self-consistent GW, with excitons in the screening", "method": {"name": "QSGW with the vertex, starting from the crystal as relaxed in r²SCAN", "program": "VASP 6.6.1; our DFT code", "as_run": ["QSGW with the vertex, by VASP on top of our DFT code's G₀W₀, on the structure that r²SCAN relaxed in our DFT code, without spin–orbit coupling or phonons. Starting from HSE06, the levels and orbitals are iterated in both G and the screening, first plainly and then with the attraction between electrons and holes in the screening."], "by_quantity": ["band gap, least direct gap: QSGW with the vertex"], "in_general": "Quasiparticle self-consistent GW, with a vertex that adds the attraction between electrons and holes to its screening, and so removes most of plain QSGW's excess. A like method missed measured gaps by 0.3 eV on average over 101 crystals (Großmann and colleagues, 2025). Spin–orbit coupling and phonons, which both narrow gaps, are left out. Our DFT code calculates the first step and VASP the further cycles. Our own scripts extrapolate the first step in plane waves and k-points, add the cycles' change, corrected for their coarse mesh, and interpolate onto denser bands."}, "notes": ["QSGW with the vertex, by VASP on top of our DFT code's G₀W₀, on the structure that r²SCAN relaxed in our DFT code, without spin–orbit coupling or phonons. Starting from HSE06, the levels and orbitals are iterated in both G and the screening, first plainly and then with the attraction between electrons and holes in the screening.", "The attraction between electrons and holes makes the electrons screen more strongly, and that is what narrows the gap."], "caution": "Some of these results are doubtful; see the notes after them.", "structure": {"cell": {"a": 7.023, "c": 7.298}, "sites": [["Ru", "4f", 0.1561, 0.1561, 0], ["In", "4c", 0, 0.5, 0], ["In", "8j", 0.3449, 0.3449, 0.2636]], "relaxed_in": "r²SCAN", "starting_structure": "a calculated one from the Materials Project"}, "values": {"band_gap_by_QSGW_with_the_vertex_in_eV": 0.3, "least_direct_gap_by_QSGW_with_the_vertex_in_eV": 0.82}, "notes_on_the_results": {"notes": ["Band gap by QSGW with the vertex: 0.30 eV, indirect, from a point near k = (0.46, 0.42, 0.5) to a point near k = (0, 0, 0.4). The least direct gap is 0.82 eV, at a point near k = (0.44, 0.44, 0.47). Here k is in the reciprocal axes of the conventional cell.", "Between the two edge states HSE06 gives a gap of 0.56 eV, one step of GW from it gives 0.55, QSGW gives 0.34 and QSGW with the vertex gives 0.30.", "Spin–orbit coupling changes r²SCAN's gap by under 0.02 eV, which isn't included."], "on_the_method": {"caveats": ["The vertex's step is from 4 k-points, with 94 filled bands and 26 empty ones. The numerical error is about ±0.29 eV, its largest part from interpolating between the mesh's k-points."], "uncertainty_of_the_calculation": {"band gap": "0.29 eV"}}}, "run_times": {"this_calculation": ["Our DFT code, G₀W₀@HSE06 quasiparticle energies with their ground state, 4 runs (16 atoms): from 47 s (2 k-points, 1,037 bands, 105 eV screening cutoff) to 3.2 min (2 k-points, 3,585 bands, 260 eV screening cutoff) on 16 vCPUs (Intel Xeon), summing to 6.5 min.", "Our DFT code, G₀W₀@HSE06 quasiparticle energies with their ground state (16 atoms, 32 k-points, 927 bands, 100 eV screening cutoff): 64 s on 60 vCPUs (AMD EPYC).", "Our DFT code, G₀W₀@HSE06 quasiparticle energies with their ground state (16 atoms, 2 k-points, 927 bands, 100 eV screening cutoff): 37 s on 4 vCPUs (AMD EPYC).", "Our DFT code, r²SCAN single point with band energies, 2 runs (16 atoms, 108 k-points): 10 s (bands at 3 k-points) and 11 s (bands at 4 k-points) on 4 vCPUs (AMD EPYC).", "Our DFT code, r²SCAN+SOC single point with band energies (16 atoms, 48 k-points, with a search for the band edges over many further k-points): 46 s on 16 vCPUs (Intel Xeon)."]}}